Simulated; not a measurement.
{"formula": "Tl3ThPu2Te6", "space_group": "C2/m", "property": "a calculation that gave no result", "of": {"calculation": "relaxation and ground state"}, "method": {"name": "r²SCAN+rVV10", "program": "dft"}, "structure": {"left_out_as_possibly_compressed": true, "relaxed_in": null, "starting_structure": "a calculated one from the Alexandria database"}, "notes_on_the_results": {"notes": ["The electrons settled in another state when the bands were calculated."]}, "run_times": {"relaxation_and_ground_state": ["The learned potential PET-OMat, first guess at the structure, which DFT may not use (12 atoms): 7 s on 4 vCPUs (AMD EPYC).", "r²SCAN+rVV10 single point (12 atoms, 3×3×3 k-mesh, spin-polarised): 11 min on 4 vCPUs (Intel Xeon).", "r²SCAN+rVV10 single point, 13 runs (spin-polarised, light settings): from 50 s (12 atoms, 120 k-points) to 6.1 min (24 atoms, 64 k-points) on 16 vCPUs (Intel Xeon), summing to 32 min.", "r²SCAN+rVV10 single point, 2 runs (24 atoms, 120 k-points, spin-polarised): 6.8 to 30 min each on 32 vCPUs (Intel Xeon).", "r²SCAN+rVV10 relaxation, with its SCF unconverged, 4 runs (spin-polarised): from 4.8 min (12 atoms, 100 k-points) to 25 min (24 atoms, 120 k-points) on 16 vCPUs (Intel Xeon), summing to 64 min.", "r²SCAN+rVV10 relaxation, 6 runs (spin-polarised): from 17 min to 1.7 h (both of those: 24 atoms, 120 k-points, 4 steps) on 32 vCPUs (Intel Xeon), summing to 5.1 h.", "r²SCAN+rVV10 relaxation (24 atoms, 120 k-points, spin-polarised, 4 steps): 10 min on 16 vCPUs (Intel Xeon).", "r²SCAN+rVV10 single point with band energies, 3 runs (12 atoms, 240 k-points, bands at 196 k-points, spin-polarised): 4.4 to 5.0 min each on 16 vCPUs (Intel Xeon), summing to 14 min.", "r²SCAN+rVV10 single point with band energies (12 atoms, 240 k-points, bands at 196 k-points, spin-polarised): 4.8 min on 32 vCPUs (Intel Xeon).", "Together these used 218 vCPU-hours."]}}